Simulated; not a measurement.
{"step": "H2O* → OH* + H*", "face": "MnP-type RhSi(011)", "about": "Part of a network of reactions for the thermal atomic layer deposition of RhSi on itself. The slab was cut from the crystal at rev-vdW-DF2's lattice (a = 5.570, b = 3.107, c = 6.393 Å), and is 7.0 Å thick, with its lowest 50% of atoms held and Si outermost. In rev-vdW-DF2 it had the lowest surface energy of 38 endings of 9 low-index faces that aren't polar, each in its smallest cell, at chemical potentials midway between those of the film's equilibria with its two neighbouring solids. In rev-vdW-DF2's tests of this slab with Cl, CO and an adatom, a finer k-mesh than the energies' moved an energy of adsorption by up to 0.02 eV (1.2%), and more held layers by 0.05 eV (3.8%), where the percentages are of those energies' mean size. The film is taken to be this form of the crystal, though it may grow in another, or be amorphous.", "method": "Plane-wave PAW DFT in our DFT code. rev-vdW-DF2 made the structures and vibrations, from starts that learned potentials proposed, and r²SCAN+rVV10, optB88-vdW and RPBE are single points on those structures. optB88-vdW is close kin to rev-vdW-DF2, so their agreement shows little, and RPBE has no dispersion, so it binds large fragments too weakly. A star marks what is adsorbed. Each fragment is alone in its cell on a clean face, where a film that grows is crowded and rough. Energies are electronic, with no zero-point energy unless they say so. The slab is Rh48Si48, with its lowest 48 atoms held, in a cell of 1.58 nm² by 22.5 Å, with a dipole correction. Its k-mesh is 2×2 shifted for structures and 2×2 shifted for energies, which are extrapolated from a Gaussian smearing of 0.2 eV. Each energy had a search for lower electronic states. rev-vdW-DF2's also tested for a magnet, and the other methods have spin only where it found one. Wavenumbers are with the slab held still, so by the reduced mass the stretch of a bond to one of its atoms is too low, by up to about half where that atom is much the lighter. Reactants and products are each at their lowest found, and apart, from runs that aren't among those timed here. Free molecules and solids were relaxed in rev-vdW-DF2 too, in cells and meshes of their own, and each method has one cutoff for them and the slab. Atoms count as bonded within 1.22 times the sum of their covalent radii plus 0.1 Å, and hollows of different stacking aren't told apart.", "search": "The learned potential PET-MAD began 18 scans and 40 guesses with the bonds half made, and refined the lowest, which it also tried at 24 other places. Another learned potential climbed from 32 copies of the lowest tops. DFT tried 4 of the lowest paths, and a lower one may exist. Moves between sites and conformers are taken to be faster than the step. One calculator jumped between all these structures, which is the likely cause of any warning on its trajectory's energy.", "known_errors": ["Against 15 barriers of small molecules on Ru, Rh, Ir and NiAl, derived from measurements (three are those of functionals that match molecular beams, one of them RPBE), the mean absolute error was 0.41 eV (46% of the mean size) in rev-vdW-DF2, 0.50 (55%) in r²SCAN+rVV10, 0.35 (39%) in optB88-vdW and 0.16 (18%) in RPBE. On average rev-vdW-DF2 put the 7 from the gas 0.56 eV (77%) too low, the 5 splittings on the surface 0.29 eV (31%) too low and the 3 recombinations 0.28 eV (22%) too high. In rev-vdW-DF2, 29 differences between them of over 0.2 eV (0.87 on average) were 58% off, and 86% had the right sign. So rev-vdW-DF2 missed our pass mark (0.2 eV and 25%, with differences under 50% off and 85% right in sign). RPBE met it. Trends between faces are barely tested. No measured case had a halogen, a precursor or a large ligand, or was on Mo or a silicide.", "A random 162 steps were searched again on PET-MAD alone, about three times as hard and from another seed. In rev-vdW-DF2 its top was over 0.1 eV lower (about 14% of a typical barrier) in 24, and that much higher in 11. Only 10 of the lower ones were converged saddles that lead to the products, and those were at most 0.5 eV lower.", "As a test of the program alone, VASP made r²SCAN+rVV10 single points on the same structures for 1099 steps of smaller fragments without spin. Its barriers differed from our DFT code's by a mean 0.004 eV (0.6% of their mean size), and by at most 0.03."], "outcome": "The top is a saddle that was converged on DFT's forces, with a negative curvature along its mode. DFT relaxations from its two sides gave the structures before and after it. Those could stop at 0.05 eV/Å, so either may be a shelf and no true minimum.", "top_above_the_reactants_eV": {"rev-vdW-DF2": 0.3, "r²SCAN+rVV10": 0.31, "optB88-vdW": 0.32, "RPBE": 0.37, "range": "0.07 eV, 22% of their mean size (0.02 eV without RPBE)"}, "top_above_the_free_molecule_eV": {"rev-vdW-DF2": -0.36, "r²SCAN+rVV10": -0.46, "optB88-vdW": -0.31, "RPBE": 0.1, "range": "0.56 eV, 182% of their mean size (0.15 eV without RPBE)", "signs": "differ, but only by RPBE's"}, "reaction_energy_eV": {"rev-vdW-DF2": -0.85, "r²SCAN+rVV10": -0.95, "optB88-vdW": -0.98, "RPBE": -0.91, "range": "0.13 eV, 14% of their mean size (0.13 eV without RPBE)", "signs": "agree"}, "rates": {"about": "By transition-state theory, at kT/h over the highest in free energy of the top and the two sides, with no tunnelling, diffusion or count of equivalent paths. Where two fragments meet, a constant is per site, and is to be multiplied by both coverages. The adsorbate's atoms vibrate harmonically on a rigid slab, with imaginary modes and those under 50 cm⁻¹ raised to that, which understates the entropy of what is loosely bound.", "°C": [200, 300, 400], "forward": {"rev-vdW-DF2_zero_point_change_to_the_top_eV": -0.16, "rev-vdW-DF2_prefactor_over_the_top_at_300_°C_per_s": "1.4e+12", "log10_rate_constant_per_s": {"rev-vdW-DF2": [10.6, 10.9, 11.1], "r²SCAN+rVV10": [10.5, 10.8, 11.0], "optB88-vdW": [10.3, 10.7, 10.9], "RPBE": [9.8, 10.3, 10.6], "range": [0.8, 0.6, 0.5], "range_without_RPBE": [0.3, 0.2, 0.2]}}, "backward": {"rev-vdW-DF2_zero_point_change_to_the_top_eV": -0.06, "rev-vdW-DF2_prefactor_over_the_top_at_300_°C_per_s": "4.2e+12", "log10_rate_constant_per_s": {"rev-vdW-DF2": [1.0, 3.0, 4.5], "r²SCAN+rVV10": [-0.2, 2.0, 3.6], "optB88-vdW": [-0.6, 1.7, 3.3], "RPBE": [-0.4, 1.9, 3.5], "range": [1.6, 1.3, 1.2], "range_without_RPBE": [1.6, 1.3, 1.2]}}, "from_the_gas": {"about": "Of an ideal gas that is trapped at every collision, and then either leaves or takes this step, on 15 sites a nm².", "collisions_per_site_and_s_at_10_Pa": [19000.0, 17000.0, 16000.0], "log10_chance_per_collision": {"rev-vdW-DF2": [0.0, -0.1, -0.2], "r²SCAN+rVV10": [0.0, 0.0, 0.0], "optB88-vdW": [0.0, -0.2, -0.3], "RPBE": [-3.4, -3.3, -3.2], "range": [3.4, 3.3, 3.2], "range_without_RPBE": [0.0, 0.2, 0.3]}}}, "in_rev-vdW-DF2": {"apart": {"H2O*": "O to 1 Si", "H*": "H to 1 Si", "OH*": "O to 1 Si"}, "along_the_path": {"before": {"eV_against_the_top_on_the_structures_mesh": -0.3, "parting_O1–H2_Å": 0.99, "bonded": "O to 1 Si"}, "top": {"eV_against_the_top_on_the_structures_mesh": 0.0, "parting_O1–H2_Å": 1.26, "bonded": "O to 1 Si; H to 1 Rh"}, "after": {"eV_against_the_top_on_the_structures_mesh": -1.16, "parting_O1–H2_Å": 3.02, "bonded": "O to 1 Si; H to 2 Rh"}}, "at_the_top": {"bonds_to_the_slab_Å": {"O1–Si(s)": [1.83], "H2–Rh(s)": [1.92]}, "own_bonds_Å": {"O1–H3": 0.98}, "bader_charge_e": -0.34, "bader_charges_e": {"O1": -1.24, "H2": 0.32, "H3": 0.57}, "work_function_eV": {"clean": 4.84, "with_it": 4.69}, "d_band_centre_of_the_bonded_atoms_when_clean_eV": -2.06, "largest_move_of_a_slab_atom_Å": 0.12, "wavenumbers_cm-1": "1182i 127 229 419 481 760 1008 1246 3547", "structure_Å": "O1 0.00 0.00 1.75; H2 0.90 0.51 1.02; H3 0.31 -0.88 2.06; Si(s) -0.83 -0.09 0.11; Rh(s) 1.11 1.12 -0.79"}}, "notes": ["No barrier was sought between the gas and its adsorbed state."], "run_times": ["a search for a fragment's poses with the learned potential PET-MAD (99 atoms): 127 s on 16 vCPUs (AMD EPYC).", "a search for a step's saddles with the learned potential PET-MAD (99 atoms): 589 s on 16 vCPUs (AMD EPYC).", "rev-vdW-DF2 search for a saddle and its ends in our DFT code, with the learned potential PET-MAD choosing the steps, 2 runs (99 atoms): 364 to 1,453 s each on 16 vCPUs (AMD EPYC).", "rev-vdW-DF2 relaxation of a slab in our DFT code (96 atoms): 34 s on 16 vCPUs (AMD EPYC).", "rev-vdW-DF2 single point on a slab in our DFT code, with a search for lower electronic states, 3 runs (96 to 99 atoms): 20 to 322 s each on 16 vCPUs (AMD EPYC, Intel Xeon).", "r²SCAN+rVV10 single point on a slab in our DFT code, with a search for lower electronic states, 2 runs (96 to 99 atoms): 98 to 139 s each on 16 vCPUs (AMD EPYC).", "optB88-vdW single point on a slab in our DFT code, with a search for lower electronic states, 2 runs (96 to 99 atoms): 34 to 37 s each on 16 vCPUs (AMD EPYC).", "RPBE single point on a slab in our DFT code, with a search for lower electronic states, 2 runs (96 to 99 atoms): 19 s each on 16 vCPUs (AMD EPYC).", "searches for saddles and their ends with a learned potential, and not DFT (99 atoms): 5 s on one shared H100.", "rev-vdW-DF2 force constants of an adsorbate by finite differences in our DFT code (99 atoms): 321 s on 16 vCPUs (AMD EPYC)."]}